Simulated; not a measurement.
{"formula": "Ti3VC4", "space_group": "Cmmm", "property": "surface energy and work function", "of": {"face": "(0 1 0)", "terminations": ["TiVC2, with Ti2C2 at 2.14 Å beneath it as cut", "Ti2C2, with TiVC2 at 2.14 Å beneath it as cut"]}, "method": {"name": "r²SCAN on a slab", "program": "dft", "known_error": "In our r²SCAN tests, work functions were 0.2 eV too low on average and up to 0.7 (37 faces of 16 crystals), and five elements' mean surface energies within 21% of measurement; compounds' are untested."}, "notes": ["The surface stress is rough: in our test on one face of a metal, it went from 0.8 to 1.9 N/m with the mesh and the thickness.", "The cut breaks 21.8 Ti–Ti (3.02 Å), 21.8 Ti–V (3.02 Å), 16.4 Ti–C (2.14 to 2.17 Å) and 5.5 V–C (2.11 Å) bonds per nm², for the two new faces together.", "The slab's two sides differ, so its energy and stress are their means, and any pair of numbers is in the order of the terminations.", "The slab is bare and stoichiometric. A learned potential (PET-OMat) chose its cut and starting positions, from which r²SCAN relaxed it, with its middle held. A reconstruction may have been missed, and no other thickness was tried."], "values": {"mean_surface_energy_J_per_m2": 1.63, "work_function_eV": [4.21, 4.16], "mean_tensile_surface_stress_averaged_over_directions_N_per_m": 3.7, "outer_atoms_move_out_from_slab_middle_A": [{"Ti": -0.06, "V": -0.17, "C": 0.04}, {"C": 0.01, "Ti": -0.07}]}, "structure": {"cell": {"a": 6.057, "b": 8.547, "c": 3.025}, "sites": [["Ti", "2a", 0, 0, 0], ["Ti", "4f", 0.25, 0.25, 0.5], ["V", "2b", 0.5, 0, 0], ["C", "4h", 0.2564, 0, 0.5], ["C", "4i", 0, 0.2533, 0]], "relaxed_in": "r²SCAN", "starting_structure": "a calculated one from the Alexandria database", "slab": {"atoms": 24, "thickness_A": 12.8, "surface_cell": {"a": 3.02, "b": 6.06, "gamma": 90.0}}}, "ground_state": {"method": "r²SCAN", "program": "dft", "energy_above_hull_meV_per_atom": 14, "magnetic_order": "none"}, "run_times": {"this_property": ["The learned potential PET-OMat, first guess at the structure, which DFT may not use (8 atoms): 8 s on 4 vCPUs (Intel Xeon).", "The learned potential PET-OMat, screening and relaxations of candidate slabs, 3 runs (at most 112 atoms): from 28 s (1 face) to 1.9 min (13 faces) on 16 vCPUs, summing to 4.1 min.", "r²SCAN relaxation in a fixed cell, 2 runs (cell with vacuum, 5 steps): 1.7 min (40 atoms, 36 k-points) and 2.9 min (24 atoms, 72 k-points) on 4 vCPUs.", "r²SCAN single point, 4 runs: from 25 s (8 atoms, 2,511 k-points) to 61 s (40 atoms, 81 k-points, cell with vacuum) on 4 vCPUs, summing to 2.8 min.", "r²SCAN relaxation in a fixed cell (48 atoms, 42 k-points, cell with vacuum, 5 steps): 60 s on 16 vCPUs (AMD EPYC).", "r²SCAN single point, 2 runs: 20 s (16 atoms, 1,386 k-points) and 51 s (48 atoms, 99 k-points, cell with vacuum) on 16 vCPUs (AMD EPYC).", "Together these used 2.2 vCPU-hours.", "These runs were for 3 cuts of its faces together."]}}